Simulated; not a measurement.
{"subject": "A step of wet etching: the Si–N bond of Si(OH)₃–NHSiH₃, attacked in water by H₃PO₄, with 4 further water molecules", "context": "The cluster is a free molecule that stands for one site of silicon nitride, with no lattice to hold it. The etchant is met in hot phosphoric acid. Clusters and etchants are crossed systematically, so this needn't be a workable etch, and one step's rate isn't a film's etch rate.", "cluster_smiles": "O[Si:1](O)(O)[NH:2][SiH3]", "etchant_smiles": "[OH:3]P(O)(O)=O", "numbered_atoms": "1 is the centre, 2 leaves it, and 3 or an atom like it attacks. Protons on N, O, S and halogens are free to move, so the names are of the starting forms.", "total_charge": 0, "method": {"search": "A learned potential (OrbMol-v2), with a correction for the solvent that we fitted to DFT, searched at random for the complexes, intermediates and saddles, with protons passing directly or by way of the other molecules. It kept only paths on which the named etchant breaks the named bond, though a water may bind the centre too, and which leave the cluster's other bonds whole. So an attack by another of the molecules, on another bond or on a capping group may be faster. Most of that search ran on a quicker network that we taught to copy the potential, which then refined the lowest. All structures are closed shells, so no path by way of radicals, or of the solid's own electrons and holes, was searched.", "structures_and_vibrations": "B3LYP-D4 in PySCF, in a C-PCM continuum of water with SMD's radii (but at least 2 Å for metals), then converged the lowest candidates, followed each saddle downhill to both its ends by relaxations in short steps, and gave the vibrations, by differences of its forces. Its basis is def2-SVP on H to F, and def2-TZVP on heavier atoms without the main groups' f functions, with diffuse functions on N, chalcogens and halogens. Every structure, vibration and energy here is from DFT or beyond. ", "energies": "Final energies are single points by PySCF, in the def2-TZVPD basis with density fitting, in SMD's continuum of water at 25 °C, with SMD18's radii for Br and I and at least 2 Å for each metal. Elements past Kr have def2's scalar-relativistic core potentials, and there is no other relativity, no spin–orbit coupling and no counterpoise correction. The second continuum is C-PCM, with 1.2 times the van der Waals radii (1.32 Å for H, and at least 2.4 Å for metals) and no surface tensions. The values in a vacuum are on the same structures. There most ions with two or more negative charges don't bind their last electrons, which only the basis holds in. CCSD(T) is a composite estimate of its basis limit in a vacuum, with ωB97M-V's solvation energy added: Hartree–Fock in quadruple zeta, MP2's correlation extrapolated from triple and quadruple zeta (both by PySCF), and Psi4's DLPNO-CCSD(T) less its local MP2 in triple zeta, with its normal cut-offs, but for a tight one on pairs and looser ones on triples. The bases are jun-cc-pV(n+d)Z for H, B to F and Al to Cl, cc-pwCVnZ for the d block, and aug-cc-pwCVnZ less its highest diffuse shell for the heavier p block, with core potentials from Cu on. The d block's outer cores and the heavier p block's d shells are correlated, and other cores are frozen. On 14 small reactions of ours, the local approximation was 0.014 eV (0.6% of their mean size) from canonical CCSD(T) on average, and at most 0.04 eV (3%), and bound every complex a little too weakly.", "charges_and_bond_orders": "Charges, Wiberg's bond orders (both in intrinsic atomic orbitals) and frontier levels are ωB97M-V's in SMD. Atoms are numbered by their lines in that point's own structure, and angles are in degrees.", "free_energies": "A free energy adds to each method's energy the zero-point and thermal terms of a rigid rotor and harmonic oscillator, with Grimme's free-rotor entropy for soft modes, at 1 mol/L. Each state is the lowest arrangement that was found for it, with no symmetry number or entropy of conformers, so values are for one bond. Changes of conformer and of hydrogen bonds, the moves of protons away from an intermediate's centre or within the reactants' and products' complexes, and a metal's uptake of water are all taken to be fast.", "barriers_and_rates": "The barrier is the largest rise in free energy along the path, from the separate reactants, their complex, or any intermediate that is reached before that rise's top. B3LYP-D4, with estimated thermal terms, judges which minima off the path are so reached. But where such a minimum seemed deep enough to raise the barrier, and its way in lay within about 30 kJ/mol of that top, ωB97M-V at 25 °C settles it for all methods. Every method's barrier is along the path that is lowest by ωB97M-V, which needn't be its own lowest. Rates are Eyring's, with no tunnelling or recrossing. The continuum is that of pure water at 25 °C at every temperature, which is a rough stand-in for a hot or concentrated bath, and its own entropy is counted in the energy. Bringing molecules together costs a gas's entropy here, so a barrier from the separate reactants probably grows too fast with temperature, by roughly 15 kJ/mol in 100 K, and these rates give no reliable activation energy."}, "known_errors": "These calculations missed their check against measurements, in every method. On 31 measured rates of molecules in water, ωB97M-V's barriers are 13 kJ/mol (17%) off on average, which is over a hundredfold in rate. It orders 49 of 53 clearly different pairs of molecules' rates rightly, but its differences are about as far off as the measured ones are large. Against 19 etch rates of Si, Ge and their compounds, each taken as one site's barrier, it's 27 kJ/mol (30%) off, and orders only 16 of 21 clear pairs rightly, so it doesn't predict selectivities. Its 22 activation energies are 30 kJ/mol (51%) too low on average. No molecule tested an oxidation, fluoride's attack on Si, or any bond of Si or Ge but Si–O, and nothing tested HfO₂, ZrO₂, a low-k film or any III–V compound but AlN. For Si–N bonds, ωB97M-V's barriers are 38 kJ/mol (40%) too low on average against six etch rates of silicon nitride, and they wrongly make it faster than silica in dilute HF. In our own tests, three new searches in place of the one, with an earlier and less thorough way of following them up, moved 102 barriers by 4 kJ/mol (6%) on average, 13 of them by over 10, and by at most 26. Converging and vibrating the structures again in a triple-zeta basis on every atom moved 21 smaller cases' barriers by 1.2 kJ/mol (1.4%) on average, and by at most 4. The forces leave out the grid's response. Adding it, on a finer grid, moved 34 structures' free energies by 0.3 kJ/mol on average (0.4% of a typical barrier), and by at most 3.", "separate_reactants": {"about": "The zero of every level is the cluster alone at 1 mol/L, and the etchant together with its waters at 1 mol/L, each in the continuum.", "cluster": {"centre": "Si2", "centre's_charge": 1.91, "centre's_neighbours": [{"atoms": "Si2–N5", "group": "NH(Si), which leaves", "length_ang": 1.702, "bond_order": 0.78, "charge": -1.22, "hydrogen_bonds_accepted": 0}, {"atoms": "Si2–O1", "group": "OH", "length_ang": 1.643, "bond_order": 0.74, "charge": -0.91, "hydrogen_bonds_accepted": 0, "angle_from_the_leaving_atom": 114}, {"atoms": "Si2–O3", "group": "OH", "length_ang": 1.643, "bond_order": 0.74, "charge": -0.91, "hydrogen_bonds_accepted": 0, "angle_from_the_leaving_atom": 103}, {"atoms": "Si2–O4", "group": "OH", "length_ang": 1.643, "bond_order": 0.74, "charge": -0.91, "hydrogen_bonds_accepted": 0, "angle_from_the_leaving_atom": 115}], "highest_filled_eV": -9.897, "lowest_empty_eV": 0.642}, "etchant_with_its_waters": {"molecules": "H₃PO₄ + 4 H₂O", "highest_filled_eV": -11.133}}, "mechanism": "associative: the centre takes a new group, and the bond breaks afterwards", "lowest_path_found": [{"point": "the reactants' complex", "molecules": "Si₂H₈NO₃⁺ + H₂PO₄⁻ + 4 H₂O", "free_energy_at_25_C_kJ_per_mol": {"ωB97M-V": 26.7, "PBE0-D3(BJ)": 16.0, "r²SCAN-D4": 16.2, "LC-ωPBE-D3(BJ)": 23.8, "ωB97M-V in C-PCM": 25.8}, "energy_without_thermal_terms_by_ωB97M-V_kJ_per_mol": -47.6, "centre": "Si2", "centre's_charge": 1.93, "centre's_neighbours": [{"atoms": "Si2–N5", "group": "NH₂(Si), which leaves", "length_ang": 1.816, "bond_order": 0.56, "charge": -0.99, "hydrogen_bonds_accepted": 0}, {"atoms": "Si2–O1", "group": "OH", "length_ang": 1.622, "bond_order": 0.78, "charge": -0.9, "hydrogen_bonds_accepted": 0, "angle_from_the_leaving_atom": 102}, {"atoms": "Si2–O3", "group": "OH", "length_ang": 1.612, "bond_order": 0.82, "charge": -0.94, "hydrogen_bonds_accepted": 0, "angle_from_the_leaving_atom": 108}, {"atoms": "Si2–O4", "group": "OH", "length_ang": 1.617, "bond_order": 0.8, "charge": -0.94, "hydrogen_bonds_accepted": 0, "angle_from_the_leaving_atom": 107}]}, {"point": "saddle 1", "what": "Between the two ends of its descents, Si2–O11 forms.", "unstable_mode_per_cm": "92i", "that_mode_mostly_changes": ["Si2–O11"], "free_energy_at_25_C_kJ_per_mol": {"ωB97M-V": 38.5, "PBE0-D3(BJ)": 39.7, "r²SCAN-D4": 35.8, "LC-ωPBE-D3(BJ)": 40.2, "ωB97M-V in C-PCM": 37.0}, "energy_without_thermal_terms_by_ωB97M-V_kJ_per_mol": -32.9, "centre": "Si2", "centre's_charge": 1.87, "centre's_neighbours": [{"atoms": "Si2–N5", "group": "NH₂(Si), which leaves", "length_ang": 1.86, "bond_order": 0.51, "charge": -0.95, "hydrogen_bonds_accepted": 0}, {"atoms": "Si2–O1", "group": "OH", "length_ang": 1.637, "bond_order": 0.76, "charge": -0.91, "hydrogen_bonds_accepted": 0, "angle_from_the_leaving_atom": 97}, {"atoms": "Si2–O3", "group": "OH", "length_ang": 1.621, "bond_order": 0.79, "charge": -0.92, "hydrogen_bonds_accepted": 0, "angle_from_the_leaving_atom": 98}, {"atoms": "Si2–O4", "group": "OH", "length_ang": 1.623, "bond_order": 0.79, "charge": -0.92, "hydrogen_bonds_accepted": 0, "angle_from_the_leaving_atom": 95}, {"atoms": "Si2–O11", "group": "O(P)", "length_ang": 2.441, "bond_order": 0.18, "charge": -1.05, "hydrogen_bonds_accepted": 0, "angle_from_the_leaving_atom": 176}]}, {"point": "intermediate 1", "what": "an adduct", "molecules": "Si₂H₁₀PNO₇ + 4 H₂O", "free_energy_at_25_C_kJ_per_mol": {"ωB97M-V": 9.3, "PBE0-D3(BJ)": 7.0, "r²SCAN-D4": 4.2, "LC-ωPBE-D3(BJ)": 7.0, "ωB97M-V in C-PCM": 14.2}, "energy_without_thermal_terms_by_ωB97M-V_kJ_per_mol": -75.0, "centre": "Si2", "centre's_charge": 1.86, "centre's_neighbours": [{"atoms": "Si2–N5", "group": "NH₂(Si), which leaves", "length_ang": 1.98, "bond_order": 0.41, "charge": -0.93, "hydrogen_bonds_accepted": 0}, {"atoms": "Si2–O1", "group": "OH", "length_ang": 1.659, "bond_order": 0.72, "charge": -0.91, "hydrogen_bonds_accepted": 0, "angle_from_the_leaving_atom": 87}, {"atoms": "Si2–O3", "group": "OH", "length_ang": 1.673, "bond_order": 0.69, "charge": -0.88, "hydrogen_bonds_accepted": 1, "angle_from_the_leaving_atom": 86}, {"atoms": "Si2–O4", "group": "OH", "length_ang": 1.671, "bond_order": 0.69, "charge": -0.88, "hydrogen_bonds_accepted": 1, "angle_from_the_leaving_atom": 86}, {"atoms": "Si2–O7", "group": "O(P)", "length_ang": 1.772, "bond_order": 0.54, "charge": -0.98, "hydrogen_bonds_accepted": 0, "angle_from_the_leaving_atom": 179}]}, {"point": "saddle 2", "what": "Between the two ends of its descents, Si2–N5 breaks.", "unstable_mode_per_cm": "125i", "that_mode_mostly_changes": ["Si2–N5"], "free_energy_at_25_C_kJ_per_mol": {"ωB97M-V": 25.1, "PBE0-D3(BJ)": 20.6, "r²SCAN-D4": 14.7, "LC-ωPBE-D3(BJ)": 24.5, "ωB97M-V in C-PCM": 29.1}, "energy_without_thermal_terms_by_ωB97M-V_kJ_per_mol": -48.6, "centre": "Si2", "centre's_charge": 1.9, "centre's_neighbours": [{"atoms": "Si2–N5", "group": "NH₂(Si), which leaves", "length_ang": 2.507, "bond_order": 0.19, "charge": -0.99, "hydrogen_bonds_accepted": 0}, {"atoms": "Si2–O1", "group": "OH", "length_ang": 1.636, "bond_order": 0.76, "charge": -0.91, "hydrogen_bonds_accepted": 0, "angle_from_the_leaving_atom": 78}, {"atoms": "Si2–O3", "group": "OH", "length_ang": 1.648, "bond_order": 0.72, "charge": -0.87, "hydrogen_bonds_accepted": 1, "angle_from_the_leaving_atom": 83}, {"atoms": "Si2–O4", "group": "OH", "length_ang": 1.65, "bond_order": 0.72, "charge": -0.87, "hydrogen_bonds_accepted": 1, "angle_from_the_leaving_atom": 84}, {"atoms": "Si2–O11", "group": "O(P)", "length_ang": 1.687, "bond_order": 0.63, "charge": -0.99, "hydrogen_bonds_accepted": 0, "angle_from_the_leaving_atom": 179}]}, {"point": "the products' complex", "molecules": "SiH₄PO₇⁻ + SiH₆N⁺ + 4 H₂O", "free_energy_at_25_C_kJ_per_mol": {"ωB97M-V": -32.5, "PBE0-D3(BJ)": -40.1, "r²SCAN-D4": -40.8, "LC-ωPBE-D3(BJ)": -35.1, "ωB97M-V in C-PCM": -29.4}, "energy_without_thermal_terms_by_ωB97M-V_kJ_per_mol": -104.6, "centre": "Si2", "centre's_charge": 1.94, "centre's_neighbours": [{"atoms": "Si2–N5", "group": "NH₃(Si), which leaves", "length_ang": 3.783, "bond_order": 0, "charge": -0.8, "hydrogen_bonds_accepted": 0}, {"atoms": "Si2–O1", "group": "OH", "length_ang": 1.63, "bond_order": 0.76, "charge": -0.93, "hydrogen_bonds_accepted": 1}, {"atoms": "Si2–O3", "group": "OH", "length_ang": 1.621, "bond_order": 0.79, "charge": -0.94, "hydrogen_bonds_accepted": 0}, {"atoms": "Si2–O4", "group": "OH", "length_ang": 1.633, "bond_order": 0.76, "charge": -0.91, "hydrogen_bonds_accepted": 0}, {"atoms": "Si2–O7", "group": "O(P)", "length_ang": 1.653, "bond_order": 0.67, "charge": -1.0, "hydrogen_bonds_accepted": 0}]}], "barrier": {"at_25_C_kJ_per_mol": {"ωB97M-V": 38.5, "PBE0-D3(BJ)": 39.7, "r²SCAN-D4": 35.8, "LC-ωPBE-D3(BJ)": 40.2, "ωB97M-V in C-PCM": 37.0}, "range_over_the_methods_kJ_per_mol": 4.4, "that_range_as_percent_of_ωB97M-V's_barrier": 11, "by_ωB97M-V_it_runs": "from the separate reactants to saddle 1", "its_parts_by_ωB97M-V_kJ_per_mol": {"energy_in_a_vacuum": -49.9, "the_continuum": 17.0, "zero_point_energy": 14.1, "thermal_enthalpy": -1.9, "minus_T_times_entropy": 59.2}, "the_same_rise_by_the_structures'_B3LYP-D4_kJ_per_mol": 36.3}, "rates": [{"celsius": 25, "barrier_by_ωB97M-V_kJ_per_mol": 38.5, "log10_of_the_rate_per_second_with_1_mol_per_L_of_etchant": {"ωB97M-V": 6.0, "PBE0-D3(BJ)": 5.8, "r²SCAN-D4": 6.5, "LC-ωPBE-D3(BJ)": 5.7, "ωB97M-V in C-PCM": 6.3}, "log10_of_the_dilute_rate_constant_from_the_separate_reactants_by_ωB97M-V_L_per_mol_s": 6.0}, {"celsius": 80, "barrier_by_ωB97M-V_kJ_per_mol": 49.8, "log10_of_the_rate_per_second_with_1_mol_per_L_of_etchant": {"ωB97M-V": 5.5, "PBE0-D3(BJ)": 5.3, "r²SCAN-D4": 5.9, "LC-ωPBE-D3(BJ)": 5.2, "ωB97M-V in C-PCM": 5.7}}, {"celsius": 160, "barrier_by_ωB97M-V_kJ_per_mol": 66.3, "log10_of_the_rate_per_second_with_1_mol_per_L_of_etchant": {"ωB97M-V": 5.0, "PBE0-D3(BJ)": 4.8, "r²SCAN-D4": 5.3, "LC-ωPBE-D3(BJ)": 4.8, "ωB97M-V in C-PCM": 5.1}}], "net_reaction": {"about": "That bond's reaction with the neutral reagent, between separate molecules in the continuum with no explicit water, each at 1 mol/L but for water, which is pure. Against eight measured equilibria, ωB97M-V's net reactions are 28 kJ/mol (109%) too favourable for the four in which HF replaces a borate's OH, and 6 (47%) off on average for the rest.", "smiles": "O=P(O)(O)O + O[Si](O)(O)N[SiH3] >> N[SiH3] + O=P(O)(O)O[Si](O)(O)O", "free_energy_at_25_C_kJ_per_mol": {"ωB97M-V": -30.0, "PBE0-D3(BJ)": -28.2, "r²SCAN-D4": -32.0, "LC-ωPBE-D3(BJ)": -28.0, "CCSD(T)": -30.6, "ωB97M-V in C-PCM": -35.9}, "energy_without_thermal_terms_by_ωB97M-V_kJ_per_mol": -33.7}, "other_saddles_or_held_points": {"about": "These are the structures' own B3LYP-D4 energies, with no thermal terms, above the reactants' complex. None is on the paths above.", "list": [{"between": ["intermediate 1", "an adduct"], "is_a_saddle": true, "energy_kJ_per_mol": 18.1, "changing_bonds_ang": ["O–H 1.25", "O–H 1.50", "O–H 1.17", "O–H 1.04"]}, {"between": ["the products' complex", "an adduct"], "is_a_saddle": true, "energy_kJ_per_mol": 29.7, "changing_bonds_ang": ["Si–N 2.08", "O–H 1.23", "O–H 1.51", "O–H 1.19", "O–H 1.03"]}]}, "starts_in_the_search": 9429, "series": ["Si–NHSiH₃, with NH₂ or OH on the centre, in which what changes is the number of OH groups on the centre", "Si–NHSiH₃, with OH or F on the centre, in which what changes is the number of F groups on the centre", "Si(OH)–NHSiH₃, with OH or NHSiH₃ on the centre, in which what changes is the number of NHSiH₃ groups on the centre", "Si(OH)₃ bound to N, in which what changes is the group that leaves", "Si(OH)₃ bound to SiH₃ through a bridge, in which what changes is the bridge", "Si(OH)₃–NHSiH₃ with each etchant"], "structures_ang": {"the separate cluster": ["O 0.000 -0.064 -2.437", "Si -0.489 0.270 -0.905", "O 0.130 1.678 -0.326", "O -2.114 0.338 -1.137", "N 0.019 -0.865 0.258", "Si 0.918 -0.615 1.723", "H 0.947 -0.204 -2.588", "H -0.049 2.507 -0.793", "H -2.675 0.465 -0.358", "H -0.240 -1.836 0.075", "H 2.266 -0.049 1.460", "H 1.068 -1.937 2.377", "H 0.219 0.311 2.650"], "the reactants' complex": ["O -1.809 -2.774 -1.970", "Si -1.366 -1.868 -0.700", "O -2.571 -0.934 -0.175", "O -0.637 -2.748 0.445", "N -0.088 -0.800 -1.423", "Si 0.753 -1.276 -2.969", "O 1.836 -0.300 0.465", "P 1.446 -0.253 1.920", "O 1.193 1.240 2.399", "O 2.763 -0.644 2.742", "O 0.286 -1.136 2.316", "O -2.192 0.088 2.214", "O -0.943 2.396 1.339", "O -0.537 1.990 -1.310", "O 2.143 1.978 -1.002", "H -2.560 -3.384 -1.920", "H -2.498 -0.530 0.748", "H -0.255 -2.235 1.219", "H -0.458 0.176 -1.528", "H 1.237 -2.656 -2.780", "H 1.864 -0.319 -3.128", "H -0.232 -1.161 -4.059", "H 0.667 -0.664 -0.684", "H 0.391 1.694 1.996", "H 2.623 -0.748 3.699", "H -1.340 -0.369 2.410", "H -1.903 0.999 1.983", "H -1.092 3.328 1.559", "H -0.879 2.345 0.350", "H 0.449 2.121 -1.297", "H -0.881 2.570 -2.006", "H 2.471 2.694 -0.437", "H 2.118 1.180 -0.417"], "saddle 1": ["O 2.316 -0.774 -1.815", "Si 1.133 0.002 -0.991", "O -0.171 0.448 -1.845", "O 1.039 -0.186 0.618", "N 1.973 1.660 -0.913", "Si 3.408 1.860 0.198", "O -0.229 -2.412 1.372", "P -0.579 -2.910 -0.010", "O -0.333 -4.491 0.018", "O -2.143 -2.814 -0.283", "O 0.183 -2.243 -1.125", "O -2.388 1.267 0.964", "O -1.812 -0.704 2.782", "O -0.247 3.055 0.269", "O -2.637 -0.365 -1.107", "H 2.124 -1.712 -1.973", "H -1.063 0.058 -1.665", "H 0.623 -1.003 1.001", "H 2.215 1.969 -1.864", "H 4.195 0.616 0.150", "H 2.858 2.133 1.537", "H 4.173 3.010 -0.324", "H 0.029 3.575 1.041", "H -0.497 -4.941 -0.828", "H -2.418 -1.901 -0.607", "H -2.111 0.627 1.665", "H -1.611 1.837 0.785", "H -1.250 -1.358 2.296", "H 1.225 2.317 -0.589", "H -1.286 -0.446 3.554", "H -0.671 3.701 -0.319", "H -3.408 -0.156 -1.656", "H -2.640 0.280 -0.337"], "intermediate 1": ["O 2.616 1.628 -1.033", "Si 1.206 0.933 -0.502", "O -0.191 1.854 -0.468", "O 1.242 -0.539 0.287", "N 1.613 1.721 1.268", "Si 2.899 0.923 2.259", "O 0.848 0.242 -2.094", "P 0.066 -0.913 -2.778", "O -1.440 -0.469 -2.929", "O 0.110 -2.132 -1.774", "O 0.629 -1.259 -4.103", "O -0.750 -1.262 2.032", "O -3.110 -0.273 -0.914", "O -2.201 1.007 1.274", "O -1.813 -2.577 -0.166", "H -1.468 -2.259 0.701", "H -0.716 1.814 -1.281", "H 1.102 -1.314 -0.290", "H 0.740 1.743 1.810", "H 2.247 -0.133 3.055", "H 3.935 0.389 1.357", "H 3.470 1.962 3.144", "H 2.832 1.439 -1.958", "H -2.017 -0.346 -2.111", "H -0.695 -2.309 -1.143", "H -0.468 -1.585 2.901", "H 0.071 -0.999 1.555", "H -2.877 0.259 -0.103", "H -4.020 -0.042 -1.155", "H -1.476 1.436 0.769", "H -1.761 0.236 1.697", "H 1.841 2.711 1.114", "H -2.465 -1.886 -0.422"], "saddle 2": ["O 0.287 -0.992 -0.821", "Si -0.932 -0.258 -0.014", "O -1.628 1.080 -0.678", "O -1.893 -1.185 0.957", "N -2.162 -1.424 -1.862", "Si -1.514 -3.036 -2.185", "O 1.793 1.932 2.121", "P 1.352 0.515 1.840", "O 2.240 -0.284 0.909", "O 1.188 -0.200 3.244", "O -0.108 0.541 1.222", "O 2.095 3.230 -0.010", "O -0.277 3.466 -0.982", "O 3.226 1.205 -1.142", "O -0.485 -2.233 3.122", "H -1.042 -2.288 3.915", "H -2.278 0.975 -1.385", "H -2.590 -1.732 0.572", "H -3.169 -1.425 -1.670", "H -1.238 -3.710 -0.897", "H -0.286 -2.898 -2.994", "H -2.497 -3.859 -2.938", "H 1.149 -0.879 -0.347", "H 4.195 1.233 -1.131", "H 0.583 -1.007 3.235", "H 1.968 2.757 0.918", "H 1.156 3.338 -0.407", "H -0.779 4.147 -0.508", "H 2.581 2.520 -0.561", "H 2.965 0.586 -0.409", "H -0.780 2.627 -0.846", "H -2.032 -0.808 -2.671", "H -1.086 -1.934 2.403"], "the products' complex": ["O -1.695 -0.929 -1.087", "Si -2.219 -0.420 0.370", "O -1.706 -1.407 1.549", "O -3.848 -0.430 0.492", "N 1.220 -1.119 -1.040", "Si 2.358 -2.365 -0.370", "O -1.685 1.125 0.615", "P -0.340 1.986 0.414", "O 0.840 1.054 0.600", "O -0.421 2.732 -0.881", "O -0.415 3.031 1.603", "O -1.050 0.924 -2.861", "O 0.533 -0.506 2.746", "O 1.482 -0.046 -3.676", "O -0.271 1.841 3.960", "H -1.513 -0.245 -1.803", "H -0.868 -1.179 2.032", "H 1.160 -0.252 -0.436", "H 0.238 -1.445 -1.105", "H 2.369 -3.485 -1.331", "H 1.813 -2.755 0.943", "H 3.670 -1.701 -0.264", "H -0.373 2.612 2.520", "H 1.466 -0.792 -2.001", "H 2.165 0.617 -3.868", "H -0.188 0.620 -3.220", "H -0.815 1.652 -2.233", "H 1.275 -1.083 2.981", "H 0.824 0.036 1.964", "H 1.505 -0.657 -4.429", "H -4.374 -0.078 -0.242", "H -1.147 1.730 4.362", "H 0.009 0.934 3.694"]}, "run_times": ["search by a learned potential (OrbMol-v2) plus a model of solvation (33 atoms): 1,152 s on 32 vCPUs (AMD EPYC).", "convergence of saddles, with the descents to their ends, by B3LYP-D4 in C-PCM water, in PySCF, 4 runs (33 atoms): 924 to 1,248 s each on 16 vCPUs (AMD EPYC, Intel Xeon).", "relaxation of the lowest candidates by B3LYP-D4 in C-PCM water, in PySCF, 3 runs (33 atoms): 609 to 948 s each on 16 vCPUs (AMD EPYC, Intel Xeon).", "vibrations by B3LYP-D4 in C-PCM water, in PySCF, 5 runs (33 atoms): 1,119 to 1,625 s each on 32 vCPUs (AMD EPYC).", "def2-TZVPD single points in PySCF, in four functionals in SMD water, and in ωB97M-V also in C-PCM and a vacuum, 7 runs (33 atoms): 900 to 1,356 s each on 8 vCPUs (AMD EPYC, Intel Xeon).", "search by a learned potential (OrbMol-v2) plus a model of solvation, 3 runs (13 to 20 atoms): 157 to 636 s each on 16 vCPUs (AMD EPYC, Intel Xeon).", "relaxation of the lowest candidates by B3LYP-D4 in C-PCM water, in PySCF, 3 runs (7 to 13 atoms): 19 to 172 s each on 4 vCPUs (AMD EPYC).", "vibrations by B3LYP-D4 in C-PCM water, in PySCF, 3 runs (7 to 13 atoms): 32 to 272 s each on 4 vCPUs (AMD EPYC).", "relaxation of the lowest candidates by B3LYP-D4 in C-PCM water, in PySCF, 2 runs (14 to 20 atoms): 173 to 182 s each on 8 vCPUs (AMD EPYC, Intel Xeon).", "vibrations by B3LYP-D4 in C-PCM water, in PySCF, 2 runs (14 to 20 atoms): 196 to 343 s each on 16 vCPUs (AMD EPYC).", "search by a learned potential (OrbMol-v2) plus a model of solvation, 2 runs (7 to 8 atoms): 22 to 161 s each on 4 vCPUs (AMD EPYC).", "def2-TZVPD single points in PySCF, in four functionals in SMD water, and in ωB97M-V also in C-PCM and a vacuum, 5 runs (7 to 20 atoms): 45 to 464 s each on 4 vCPUs (AMD EPYC, Intel Xeon)."]}